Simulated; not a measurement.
{"material": "amorphous Ta₈₂Si₁₈ oxide", "family": "amorphous high-κ oxides", "design": {"base": "Ta", "second": "Si", "second_percent": 18, "third": null, "third_percent": 0, "fourth": null, "fourth_percent": 0, "nitrogen": 0}, "nominal_atomic_percent": {"O": 70.67, "Si": 5.28, "Ta": 24.05}, "method": "One cell of this glass, which learned potentials quenched from the melt and DFT then relaxed. One cell's values scatter about the glass's. Springs kept the hot anions from pairing. So fast a quench leaves more disorder than a real glass has, and the composition may really crystallise or unmix. VASP then calculated the cells in r²SCAN+rVV10 at one k-point, without spin. A learned potential proposes how the ions follow a strain or a field, and directions in which it slides are pinned. That can leave one cell's modulus a fifth too high. The moduli are Voigt's averages, an upper bound. Neighbours are counted within 1.32 times the cation's usual distance to its three nearest anions, and their means are over the cations. The mean bond length averages each kind of bond's median. The formation energy is from the elements' crystals and molecules, with no correction. The electrons' responses are plain r²SCAN's. The spectrum is of independent electrons on a finer mesh, with the empty bands raised by HSE06's shift. Tauc's line is fitted where α is 30,000 to 200,000 per cm, and no gap is given where it ends well below the cells' lowest transitions. The index is at 633 nm, from ε∞ in a finite field, with that spectrum's dispersion.", "check_against_measurements": {"summary": "Against measurements on dense films and bulk glasses of oxides and oxynitrides, this method's mean error, and its root-mean-square error in a change, were: density 1% low and 5% (45 cases); Young's modulus 18% low and 21% (29 cases); index 1% high and 3% (34 cases); dielectric constant κ 3% low and 37% (76 cases); Tauc gap 13% low and 23% (31 cases, and 1 with no value). Over amorphous materials of all sorts, they were 1% high and 2% for 50 bond lengths, and 1% high and 13% for 53 coordination numbers. No formation energy or thermal conductivity was compared.", "properties": {"density": {"bar": "met", "least_change_taken_as_resolved": "12%"}, "Young's modulus": {"bar": "missed, with an error in a change of 21% (23% among films), against a bar of 11% and 64% for predicting no change", "least_change_taken_as_resolved": "26%"}, "refractive index": {"bar": "missed, with an error in a change of 4.1% among films, against a bar of 3.5% and 19% for predicting no change", "least_change_taken_as_resolved": "7%"}, "dielectric constant κ": {"bar": "missed, with an error in a change of 37% (45% among films), against a bar of 15% and 90% for predicting no change", "least_change_taken_as_resolved": "57%"}, "Tauc gap": {"bar": "missed, with an error in a change of 23%, against a bar of 9% and 39% for predicting no change", "least_change_taken_as_resolved": "26%"}, "mean bond length": {"bar": "missed, with an error in a change of 2.7% among films, against a bar of 2% and 22% for predicting no change", "least_change_taken_as_resolved": "4%"}, "mean coordination number": {"bar": "missed, with an error in a change of 13% (15% among films), against a bar of 10% and 69% for predicting no change", "least_change_taken_as_resolved": "17%"}}}, "atoms_in_the_cell": {"O": 70, "Si": 5, "Ta": 24}, "density_g_per_cm3": 6.454, "mean_coordination": 5.276, "mean_bond_length_angstrom": 1.899, "formation_energy_ev_per_atom": -3.0, "failures": ["It gave no elastic constants. They came out unstable, which this method's noise can cause."], "structure_from_the_learned_potential": {"cubic_cell_side_angstrom": 11.386, "positions_angstrom": {"O": [[1.646, 1.102, 3.189], [6.101, 9.08, 8.909], [1.942, 7.474, 4.341], [9.385, 1.876, 7.151], [11.159, 3.036, 2.719], [1.356, 9.978, 4.431], [6.714, 1.887, 0.568], [4.908, 0.367, 1.663], [3.628, 5.15, 10.923], [0.801, 9.116, 7.397], [3.093, 9.995, 8.326], [11.27, 0.158, 6.534], [8.215, 11.087, 9.139], [5.56, 0.083, 10.533], [10.113, 5.057, 9.755], [6.241, 5.76, 9.645], [11.299, 7.471, 0.224], [9.043, 9.561, 3.968], [7.838, 9.803, 0.272], [10.693, 8.003, 5.42], [1.494, 8.924, 1.778], [2.613, 3.681, 1.834], [5.496, 7.169, 7.062], [9.998, 5.091, 1.396], [6.314, 9.61, 2.592], [8.3, 6.818, 8.429], [0.639, 10.093, 11.073], [2.004, 3.417, 9.431], [5.132, 9.968, 6.551], [7.523, 0.196, 6.686], [10.239, 4.251, 5.436], [3.469, 2.749, 4.217], [1.044, 2.452, 5.282], [8.414, 0.189, 2.361], [3.858, 10.273, 3.526], [4.094, 7.858, 2.623], [5.572, 8.157, 0.216], [2.99, 7.901, 6.696], [7.961, 8.067, 5.655], [8.643, 4.971, 3.627], [10.155, 9.152, 1.521], [3.941, 7.533, 9.427], [10.533, 0.69, 4.069], [8.573, 6.744, 11.08], [8.788, 2.754, 1.834], [7.978, 7.697, 2.052], [5.308, 4.401, 5.37], [11.338, 3.677, 7.762], [7.575, 2.961, 5.241], [7.676, 5.317, 5.992], [8.132, 4.082, 8.232], [2.323, 0.296, 6.301], [2.683, 4.073, 6.698], [10.622, 6.768, 3.032], [1.789, 0.643, 9.259], [10.72, 2.129, 10.175], [0.983, 4.72, 4.114], [5.567, 5.891, 1.122], [4.939, 1.705, 6.705], [6.534, 3.758, 2.453], [4.233, 2.307, 11.248], [10.768, 0.564, 1.019], [9.397, 9.816, 6.696], [10.879, 11.155, 8.913], [6.239, 6.343, 3.672], [1.674, 1.692, 0.209], [0.822, 6.055, 6.663], [5.93, 0.288, 4.155], [7.706, 4.165, 11.269], [0.86, 4.299, 0.033]], "Si": [[0.239, 8.98, 0.742], [5.285, 1.201, 0.319], [9.354, 8.871, 5.385], [7.404, 3.211, 1.155], [5.241, 10.833, 2.935]], "Ta": [[6.853, 4.637, 4.106], [1.128, 7.784, 6.084], [0.77, 4.166, 6.198], [9.95, 1.381, 2.402], [4.068, 3.177, 5.866], [7.283, 6.884, 6.906], [0.915, 0.396, 4.882], [0.502, 0.62, 10.691], [6.89, 10.222, 10.105], [0.109, 3.766, 9.792], [8.768, 3.527, 6.525], [4.941, 6.506, 10.681], [8.224, 5.304, 9.803], [4.27, 8.604, 7.868], [1.713, 2.986, 3.26], [9.487, 0.029, 7.641], [2.573, 8.851, 3.276], [9.712, 6.926, 1.17], [5.877, 7.45, 2.044], [1.44, 10.899, 7.797], [5.867, 0.163, 6.04], [2.688, 3.504, 11.219], [8.358, 9.72, 2.185], [10.489, 4.946, 3.296]]}}, "structure_relaxed_by_dft": {"cubic_cell_side_angstrom": 11.297, "positions_angstrom": {"O": [[1.657, 0.975, 3.165], [6.126, 8.776, 8.645], [1.98, 7.304, 4.214], [9.214, 1.807, 7.172], [11.134, 2.987, 2.628], [1.305, 9.733, 4.559], [6.622, 1.885, 0.589], [4.808, 0.342, 1.651], [3.73, 5.056, 10.798], [0.703, 9.022, 7.329], [3.005, 9.86, 8.341], [11.119, 0.119, 6.499], [8.06, 10.728, 9.111], [5.556, 11.192, 10.494], [10.111, 5.163, 9.722], [6.217, 5.75, 9.386], [11.226, 7.466, 0.181], [8.888, 9.553, 4.037], [7.926, 9.737, 0.308], [10.444, 7.847, 5.345], [1.529, 8.927, 1.76], [2.706, 3.588, 1.787], [5.261, 6.953, 6.952], [9.906, 5.048, 1.333], [6.279, 9.547, 2.562], [8.323, 6.796, 8.402], [0.669, 10.055, 10.964], [2.001, 3.44, 9.271], [4.996, 9.864, 6.482], [7.446, 0.115, 6.631], [10.189, 4.179, 5.249], [3.487, 2.688, 4.225], [1.032, 2.379, 5.214], [8.277, 0.258, 2.396], [3.85, 10.184, 3.621], [4.104, 7.872, 2.447], [5.78, 8.21, 0.003], [2.876, 7.905, 6.548], [7.693, 8.063, 5.698], [8.593, 5.106, 3.587], [10.164, 9.127, 1.612], [3.848, 7.469, 9.357], [10.438, 0.687, 4.033], [8.466, 6.781, 11.03], [8.69, 2.816, 1.891], [7.994, 7.669, 2.108], [5.3, 4.414, 5.367], [11.037, 3.753, 7.593], [7.626, 3.029, 5.194], [7.66, 5.351, 6.059], [8.148, 4.046, 8.252], [2.306, 0.26, 6.286], [2.633, 4.032, 6.668], [10.709, 6.68, 2.957], [1.751, 0.72, 9.173], [10.603, 2.204, 10.064], [1.056, 4.62, 4.043], [5.628, 5.965, 1.029], [4.93, 1.706, 6.708], [6.446, 3.796, 2.485], [4.185, 2.165, 11.022], [10.584, 0.57, 0.961], [9.309, 9.639, 6.766], [10.764, 11.077, 8.908], [6.174, 6.383, 3.657], [1.628, 1.72, 0.226], [0.797, 6.056, 6.46], [5.906, 0.335, 4.124], [7.598, 4.188, 11.207], [0.909, 4.295, 0.007]], "Si": [[0.274, 8.956, 0.737], [5.25, 1.103, 0.279], [9.138, 8.771, 5.415], [7.296, 3.226, 1.179], [5.194, 10.761, 2.939]], "Ta": [[6.867, 4.646, 4.142], [1.025, 7.849, 5.881], [0.777, 4.197, 6.075], [9.836, 1.399, 2.39], [4.072, 3.178, 5.871], [7.103, 6.877, 7.005], [0.876, 0.371, 4.909], [0.443, 0.66, 10.599], [6.73, 9.774, 10.137], [0.131, 3.809, 9.662], [8.825, 3.523, 6.555], [4.967, 6.477, 10.506], [8.215, 5.321, 9.75], [4.186, 8.484, 7.732], [1.772, 2.859, 3.201], [9.285, 11.238, 7.7], [2.587, 8.755, 3.258], [9.674, 6.897, 1.167], [5.928, 7.439, 2.085], [1.408, 10.788, 7.787], [5.783, 0.145, 6.0], [2.712, 3.445, 11.086], [8.353, 9.699, 2.197], [10.45, 4.872, 3.22]]}}, "run_times": ["melt and quench on the learned potential PET-MAD-S 1.6, 6 runs (99 to 102 atoms): 7,066 to 9,658 s each on 4 vCPUs (AMD EPYC).", "r²SCAN+rVV10 relaxation in VASP, 6 runs (99 to 102 atoms): 290 to 2,780 s each on 16 vCPUs (AMD EPYC, Intel Xeon).", "r²SCAN response to a field in VASP, 4 runs (99 to 102 atoms): 1,346 to 3,065 s each on 16 vCPUs (AMD EPYC, Intel Xeon).", "r²SCAN response to a field in VASP (again, by damped steps, as the Born charges had missed their sum rule), 2 runs (99 atoms): 4,048 to 5,493 s each on 16 vCPUs (AMD EPYC).", "r²SCAN+rVV10 force constants in VASP, 4 runs (99 to 102 atoms): 420 to 906 s each on 16 vCPUs (AMD EPYC, Intel Xeon).", "r²SCAN+rVV10 elastic constants in VASP, 5 runs (99 to 102 atoms): 824 to 1,738 s each on 16 vCPUs (AMD EPYC, Intel Xeon).", "HSE06 levels in VASP, 4 runs (99 to 102 atoms): 194 to 298 s each on 16 vCPUs (AMD EPYC, Intel Xeon).", "r²SCAN optical spectrum in VASP, 4 runs (99 to 102 atoms): 552 to 1,237 s each on 16 vCPUs (AMD EPYC, Intel Xeon).", "r²SCAN+rVV10 elastic constants in VASP, with no result: 1,776 s on 16 vCPUs (AMD EPYC)."]}